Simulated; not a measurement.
{"formula": "SrZnCoF6", "space_group": "P-31c", "property": "effective masses", "method": {"name": "r²SCAN+U without spin–orbit coupling or phonons, as the bare bands' conductivity masses, averaged over each edge's carriers at 300 K", "program": "The DFT code and BoltzTraP2 26.3.1"}, "notes": ["A carrier's mass is the harmonic mean over directions.", "The distance to the next band is the least at one k-point, among the states within 0.1 eV of the edge.", "A density-of-states mass is that of one band with both spins which would hold as many carriers.", "The moments are held in their order, which a real crystal may have lost at 300 K. Another order, even of nearly the same energy, can halve or double a heavy mass.", "Values are capped at 50 mₑ. A heavier mass is only rough, and the interpolation's noise can make it far too light.", "These masses can depend strongly on the U, and with the same U two codes differed by a quarter in one of our tests. Real carriers in such a crystal may hop as small polarons, which are left out.", "Coordinates of k are in the reciprocal axes of the conventional cell.", "The remaining notes are on the crystal's structure and ground state.", "In our tests on five chlorides and bromides, the gap in r²SCAN with a U was up to 1.5 eV too narrow. We have tested no fluoride, whose gap may be several eV too narrow.", "r²SCAN+U can choose the wrong magnetic order, or give one to a crystal that really has none."], "caution": "Some of these results are doubtful; see the notes after them.", "values": {"electron_mass_mₑ": 32, "electron_masses_by_direction_mₑ": {"in the ab plane": 23, "along c": "over 50"}, "electron_density_of_states_mass_mₑ": 6.7, "effective_density_of_conduction_states_at_300_K_per_cm3": 4.4e+20, "conduction_bottom_at": "Γ", "distance_to_the_next_conduction_band_of_its_spin_eV": 0.0, "distance_to_the_conduction_bottom_of_the_other_spin_eV": 0.19, "hole_mass_mₑ": "over 50", "hole_masses_by_direction_mₑ": {"in the ab plane": "over 50", "along c": "over 50"}, "hole_density_of_states_mass_mₑ": 27, "effective_density_of_valence_states_at_300_K_per_cm3": 3.5e+21, "valence_top_at": "M", "distance_to_the_next_valence_band_of_its_spin_eV": 0.0, "distance_to_the_valence_top_of_the_other_spin_eV": 0.83}, "structure": {"cell": {"a": 5.343, "c": 10.37}, "sites": [["Sr", "2b", 0, 0, 0], ["Zn", "2c", "1/3", "2/3", 0.25], ["Co", "2d", "2/3", "1/3", 0.25], ["F", "12i", -0.0018, 0.3602, 0.6434]], "relaxed_in": "r²SCAN+U (U = 2.3 eV on Co)", "starting_structure": "a calculated one from the Alexandria database"}, "ground_state": {"method": "r²SCAN+U", "program": "dft", "energy_above_hull_meV_per_atom": 21, "magnetic_order": "ferromagnetic", "kind_of_order_is_decided_in_this_method": false}, "notes_on_the_results": {"notes": ["Electrons, whose edge lies at Γ: 23.4 mₑ in the ab plane and 130 along c, with a harmonic mean of 32.3. Their density-of-states mass, that of one band with both spins which would hold as many carriers as all their valleys do, is 6.71 mₑ. At the edge's own wavevector, the next band of its spin lies 0.04 eV higher. Among the states within 0.1 eV of the edge, that vertical distance falls to zero. The other spin's edge lies about 0.19 eV higher.", "Holes, whose edge lies at M: 85 mₑ in the ab plane and 120 along c, with a harmonic mean of 93. Their density-of-states mass, that of one band with both spins which would hold as many carriers as all their valleys do, is 26.8 mₑ. At the edge's own wavevector, the next band of its spin lies 0.04 eV lower. Among the states within 0.1 eV of the edge, that vertical distance falls to zero. The other spin's edge lies about 0.83 eV lower.", "HSE06 puts the valence top near k = (0.66, −0.32, 0.26), so the holes' masses may differ from these.", "The interpolation failed our checks on a uniform k-mesh of 256 points, so these masses are from one of 600, with any finer points near the band edges.", "The remaining notes are on the crystal's structure and ground state.", "The magnetic order is undecided, since the lowest states are too close to rank with confidence."], "on_the_method": {"known_error": "We have no test on magnets or on bands as narrow as its electrons' and holes', whose masses depend strongly on the functional and the U, and whose real carriers often hop as small polarons."}}, "run_times": {"this_property": ["r²SCAN+U single point with band energies, 12 runs (18 atoms, 196 k-points, spin-polarised): from 9 s (bands at 1 k-point) to 74 s (bands at 320 k-points) on 16 vCPUs, summing to 7.0 min.", "BoltzTraP2, band interpolation and Boltzmann transport, 2 runs (18 atoms, 8 bands): 4 s (54 irreducible k-points) and 6 s (166 irreducible k-points) on 4 vCPUs (AMD EPYC).", "Together these used 1.9 vCPU-hours."]}}